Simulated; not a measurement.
{"defect": "a vacancy of N", "place": "3.2 Å into the amorphous Si₃N₄ from interface 1, Si(111) under Si₃N₄", "stack": "Si₃N₄ on Si(111)", "series": ["the N vacancy in a stack of Si₃N₄ on Si(111), by its depth at interface 1, Si(111) under Si₃N₄"], "model": "The clean cell has 280 atoms and is 11.5 × 13.3 Å in the plane. It repeats 15 Å of Si and 12 Å of amorphous Si₃N₄, with no vacuum. In the plane the Si has r²SCAN's lattice constant (a = 5.444 Å). The film is one small network of about 2.8 g/cm³, which stands in for the glass. 15% of its atoms are H, which its band edges and permittivity leave out. The channel's atoms with one, two and three bonds to N number 11, 0 and 0 at interface 1, and 11, 0 and 0 at interface 2. The cell has one twofold N atom and one fourfold N atom. The cell is one of 48 networks that were annealed by switching bonds under a model of springs, with 25 H atoms on chosen sorts of site. The learned potential PET-MAD relaxed the lowest, and r²SCAN chose among eight for a low energy, a clean gap, a small field in the channel and a usual density. The cell was aged until 47 anneals and pushes with PET-MAD proposed nothing that r²SCAN put 0.01 eV lower. r²SCAN then relaxed its atoms and its period. A real interface has many local structures, and this is only one.", "method": "Plane-wave PAW DFT in our DFT code, with waves that fade out about a cutoff of 510 eV and end at 561, the one k-point (¼, ¼, ¼) and 0.01 eV of Gaussian smearing. The meta-GGA r²SCAN and the screened hybrid HSE06 each relaxed all the atoms, at a fixed lattice. The learned potential PET-MAD, which knows no charge, relaxed 72 starts near this site and proposed 25 forms. Rough neutral single points, and then the relaxed states' orbitals, suggested which charges could be stable with the Fermi level between about -1.5 and 2.7 eV on HSE06's scale below. No charge past ±4 was tried, nor past ±2 in a cell that differs from the clean one only by an O atom or an added H. r²SCAN relaxed the likeliest forms, and some that were built by rule, with the charge +3, +1, 0 or −1. In each charge that it held, it also relaxed any new form among the lowest two that another learned potential found from those forms and 32 or more distortions. That search had two rounds, whose starts and forms are counted together, repeats included. The second had more and other distortions, and handed up to twice as many forms to r²SCAN. HSE06 relaxed the lowest of them and further starts, with the charge +1, 0 or −1. Each charge's lowest state was then solved again, in every functional, with a free spin and a search for lower electronic states. A charge counts only if it stays at the defect. Its periodic images are removed by this study's own solution of Komsa and Pasquarello's model, with a Gaussian charge and a fitted dipole between layers of calculated permittivity, lined up at the far atoms. As a check, HSE06 relaxed each state again in a cell of twice the area, without that search. A layer's band edges are calculated apart, in the same functional on a k-mesh, and lined up by the potential at its inner atoms. They are the bulk material's, and lack a thin layer's confinement, though a monolayer's are those of the lone sheet. A crystal's have r²SCAN's shift from spin–orbit coupling, which nothing else has, and a glass's lie in the tails of its bands. No energy has vibrations or temperature.", "known_errors": "Against 10 measured levels of dangling bonds at Si and SiC under SiO₂, HSE06 was 0.58 eV off on average (28% of the gap). That failed our check, as it did no better between like cases than predicting no change. On Si its +1/0 levels were on average 0.31 eV too low (28%), and its 0/−1 levels 0.13 eV too high (12%). On SiC those of a C adatom over a second-layer C, which may not be the measured centre, were 2.01 eV too high (62%). Against 46 measured levels of main-group defects in bulk crystals, placed in the middle of such stacks' channels, HSE06 gave a value for 43, and was 0.13 eV off on average (7% of the gap). That missed our marks, but beat predicting no change between like cases. Against 24 measured levels of transition metals placed likewise, HSE06 was 0.18 eV off on average (13% of the gap). That passed our check. Against 9 measured levels in insulators, which are less surely assigned, HSE06 gave a value for 7, and was 0.54 eV off on average (8% of the insulator's calculated gap), mostly too low. That missed our marks, but beat predicting no change between like cases. Against 36 measured valence offsets at insulators, HSE06 was 0.73 eV off on average (36% of their size), mostly too low. That missed our marks, but beat predicting no change between like cases. HSE06's isotropic hyperfine couplings were a median of 22% from 9 measured ones. That missed our marks, but beat predicting no change between like cases. This stack's HSE06 barrier for holes from Si into amorphous Si₃N₄, as a mean over its interfaces, is 0.50 eV (26%) under the median of 5 laboratories' measurements. This stack's HSE06 barrier for electrons from the valence edge of Si into amorphous Si₃N₄, as a mean over its interfaces, is 0.13 eV (4%) under one laboratory's measurement. At the nitride's K centre (a dangling bond on Si with three N behind it), HSE06 had the neutral's spin on that Si, as measured, at 6 of 6 sites, and the measured negative U at 2 of 6 sites (with no value at 1). The mean of its two levels was 1.22 eV too low (27% of the gap). This is no independent check. A 4×4 k-mesh moved r²SCAN's formation energies of seven defects by up to 0.03 eV (about 1%) in a stack on Si that is 12 Å wide, and a Si vacancy's by 0.18 eV (about 5%) in one of 11 Å. The search for forms had one round unless the method says two, and it can miss a lower one, above all in a glass. After one round, a harder search put some charge over 0.1 eV lower in r²SCAN in 18 of 70 random defects, by 0.55 eV on average (19% of those formation energies) and up to 1.3. After two, a third round did so in 8 of 50 others, by 0.47 eV on average (23% of those formation energies) and up to 1.0. A state with fewer than two unpaired electrons had our DFT code's light search for lower electronic states, and its standard one lowered none of 180 such states. In 139 defects, VASP's r²SCAN levels on the same structures differed by 0.02 eV on average (0.8% of the first layer's HSE06 gap).", "notes": ["The defect may have further levels in its own layer's wider gap, since a charge whose orbital lies in the bands of Si can't be kept on it here."], "conventions": "Edges, levels and orbitals count from each functional's own valence edge of Si, where that layer comes nearest to the defect. A formation energy has the Fermi level there, and exchanges atoms with N₂ molecules. Atoms keep their numbers in the clean stack. The near atoms' places count from the defect's centre, with z across the layers. Each is at its periodic image nearest that, so a bond may cross the cell's edge. An IAO charge is an atom's charge in our DFT code's intrinsic atomic orbitals. A distortion includes any shift of whole layers against each other, which so small a cell can exaggerate.", "the_site_in_the_clean_stack_in_HSE06": {"atoms": [{"atom": "N220", "bonds_angstrom": ["Si 1.726", "Si 1.758", "Si 1.772"], "bond_angles_degrees": [117.4, 118.0, 124.5], "iao_charge": -1.12}], "distances_between_its_neighbours_angstrom": [3.0, 3.02, 3.08]}, "band_edges_eV": {"HSE06": {"Si": {"valence": 0.0, "conduction": 1.13}, "amorphous Si₃N₄": {"valence": -1.48, "conduction": 2.97}}, "HISS": {"Si": {"valence": 0.0, "conduction": 1.41}, "amorphous Si₃N₄": {"valence": -1.76, "conduction": 3.51}}, "TASK": {"Si": {"valence": 0.0, "conduction": 1.0}, "amorphous Si₃N₄": {"valence": -1.37, "conduction": 3.14}}, "r²SCAN": {"Si": {"valence": 0.0, "conduction": 0.76}, "amorphous Si₃N₄": {"valence": -1.14, "conduction": 2.41}}, "G₀W₀ from HSE06, in the bulk crystal, on HSE06's scale, with no like correction to the defect's levels": {"known_error": "G₀W₀'s edges aren't shown to be better than the hybrids'. It has no vertex terms or vibrations, its gap of Si is 1.41 eV, or 26% over the 1.12 measured at room temperature, and a start from r²SCAN made seven crystals' gaps 6 to 15% narrower.", "Si": {"valence": -0.55, "conduction": 0.86}}}, "lowest held charges as the Fermi level rises through the gap of Si": {"HSE06": ["+1", "0", "−1"], "HISS": ["+1", "0", "−1"], "TASK": ["+1", "0", "−1"], "r²SCAN": ["+1", "0", "−1"]}, "charge_transition_levels": [{"charges": "+1/0", "eV": {"HSE06": 0.3, "HISS": 0.41, "TASK": 0.07, "r²SCAN": 0.05}, "against Si": {"in the gap": ["HSE06", "HISS", "TASK", "r²SCAN"]}, "in_HSE06": {"both_charges_can_be_the_lowest": true, "mass_weighted_distortion_angstrom_root_u": 2.1, "from the edges of Si, eV": {"over_valence": 0.3, "under_conduction": 0.83}, "from the edges of amorphous Si₃N₄, eV": {"over_valence": 1.77, "under_conduction": 2.67}, "at the fixed atoms of charge +1": {"vertical_level_eV": 1.0, "relaxation_energy_eV": 0.71}, "at the fixed atoms of charge 0": {"vertical_level_eV": -0.28, "relaxation_energy_eV": 0.58}, "eV in a cell of twice the area": 0.29}}, {"charges": "0/−1", "eV": {"HSE06": 0.9, "HISS": 1.16, "TASK": 0.67, "r²SCAN": 0.67}, "against Si": {"in the gap": ["HSE06", "HISS", "TASK", "r²SCAN"]}, "in_HSE06": {"both_charges_can_be_the_lowest": true, "mass_weighted_distortion_angstrom_root_u": 4.4, "note": "The two charges differ in their bonds, so the distortion and any relaxation energy include that rebonding, which may have a barrier.", "from the edges of Si, eV": {"over_valence": 0.9, "under_conduction": 0.22}, "from the edges of amorphous Si₃N₄, eV": {"over_valence": 2.38, "under_conduction": 2.07}, "eV in a cell of twice the area": 0.94}}], "U = E(q+1) + E(q−1) − 2E(q), in eV, by q": {"0": {"HSE06": 0.61, "HISS": 0.76, "TASK": 0.6, "r²SCAN": 0.62}}, "charge_states": [{"charge": "+1", "formation_energy_eV": {"HSE06": 4.41, "HISS": 4.74, "r²SCAN": 4.79}, "in_HSE06": {"net_spin_moment_mu_B": 0, "atoms": [{"atom": "Si209", "bonds_angstrom": {"N252": 1.74, "N260": 1.751, "N234": 1.802}, "bond_angles_degrees": [99.7, 105.8, 123.4], "iao_charge": 1.06, "iao_charge_in_the_clean_stack": 1.47}, {"atom": "Si186", "bonds_angstrom": {"N225": 1.728, "N237": 1.729, "N231": 1.733}, "bond_angles_degrees": [109.8, 115.5, 118.6], "iao_charge": 1.3, "iao_charge_in_the_clean_stack": 1.46}, {"atom": "Si178", "bonds_angstrom": {"N141": 1.678, "N221": 1.706, "N143": 1.724}, "bond_angles_degrees": [101.7, 110.8, 123.7], "iao_charge": 1.23, "iao_charge_in_the_clean_stack": 1.49}], "distances_across_the_defect_angstrom": {"Si209–Si178": 2.81, "Si209–Si186": 3.21, "Si186–Si178": 3.25}, "largest_move_of_a_host_atom_angstrom": {"within 5 Å": 0.28, "beyond": 0.16}, "localised_orbitals": [{"eV": 0.87, "spin": "both", "filling": 0.0, "share_on_the_near_atoms": 0.75, "largest_shares": {"Si186": 0.31, "Si178": 0.1, "Si209": 0.09, "N237": 0.05}}], "included_correction_for_periodic_images_eV": 0.1, "near_atoms_angstrom": {"Si209": [-0.9, -0.95, 1.0], "Si178": [0.47, 1.5, 0.77], "Si186": [0.39, -0.36, -1.88], "N231": [-0.84, 0.77, -2.33], "N143": [-0.41, 2.58, -0.25], "N252": [0.23, -1.33, 2.26], "N141": [2.11, 1.55, 0.42], "N260": [-1.67, -2.15, -0.01], "Si211": [-1.62, 1.97, -1.36], "N234": [-2.22, -0.22, 1.98], "N221": [0.47, 1.61, 2.48], "H142": [2.35, 1.8, -0.53], "N237": [0.06, -2.01, -2.27], "N225": [2.04, 0.01, -2.26], "N139": [2.62, -1.88, -0.22], "N250": [-2.91, 1.5, -0.36], "Si182": [0.37, 0.1, 3.37]}}, "change of HSE06's formation energy in a cell of twice the area, eV": 0.02, "higher_forms_without_the_electronic_search": {"r²SCAN": [{"eV_higher": 0.98, "net_spin_moment_mu_B": 0, "new_bonds_angstrom": {"Si123–N127": 1.93, "Si178–Si209": 2.43, "Si186–N260": 1.84}, "broken_bonds_angstrom": {"Si123–N260": 3.52}}]}}, {"charge": "0", "formation_energy_eV": {"HSE06": 4.71, "HISS": 5.15, "r²SCAN": 4.84}, "in_HSE06": {"net_spin_moment_mu_B": 1, "atoms": [{"atom": "Si209", "bonds_angstrom": {"N252": 1.759, "N260": 1.79, "N234": 1.836, "Si178": 2.529}, "bond_angles_degrees": [89.4, 97.3, 99.2, 102.6, 119.2, 141.3], "iao_charge": 1.02, "iao_charge_in_the_clean_stack": 1.47}, {"atom": "Si186", "bonds_angstrom": {"N237": 1.767, "N225": 1.771, "N231": 1.791}, "bond_angles_degrees": [107.2, 111.4, 115.6], "iao_charge": 1.05, "iao_charge_in_the_clean_stack": 1.46}, {"atom": "Si178", "bonds_angstrom": {"N141": 1.703, "N221": 1.733, "N143": 1.753, "Si209": 2.529}, "bond_angles_degrees": [95.2, 99.2, 105.1, 114.6, 120.3, 122.4], "iao_charge": 1.14, "iao_charge_in_the_clean_stack": 1.49}], "distances_across_the_defect_angstrom": {"Si209–Si178": 2.53, "Si209–Si186": 3.12, "Si186–Si178": 3.18}, "new_bonds_angstrom": {"Si178–Si209": 2.53}, "largest_move_of_a_host_atom_angstrom": {"within 5 Å": 0.47, "beyond": 0.16}, "hirshfeld_spins": {"Si186": 0.41, "Si178": 0.1, "Si209": 0.09}, "hyperfine_couplings_MHz": [{"atom": "Si186", "isotope": "Si-29", "isotropic": -747.6, "principal_values": [-852.0, -695.7, -695.2]}, {"atom": "Si178", "isotope": "Si-29", "isotropic": -123.0, "principal_values": [-142.5, -114.2, -112.4]}, {"atom": "Si209", "isotope": "Si-29", "isotropic": -18.4, "principal_values": [-32.6, -15.2, -7.4]}, {"atom": "N237", "isotope": "N-14", "isotropic": 23.3, "principal_values": [20.9, 21.1, 27.8]}], "localised_orbitals": [{"eV": -0.14, "spin": "up", "filling": 1.0, "share_on_the_near_atoms": 0.74, "largest_shares": {"Si186": 0.3, "Si178": 0.09, "Si209": 0.09, "N237": 0.05}}, {"eV": 1.61, "spin": "down", "filling": 0.0, "share_on_the_near_atoms": 0.41, "largest_shares": {"Si186": 0.18, "Si209": 0.05, "Si178": 0.05}}], "included_correction_for_periodic_images_eV": 0.0, "near_atoms_angstrom": {"Si209": [-0.87, -0.82, 1.0], "Si178": [0.35, 1.39, 0.82], "Si186": [0.43, -0.4, -1.8], "N141": [2.01, 1.43, 0.43], "N143": [-0.4, 2.55, -0.26], "N231": [-0.83, 0.75, -2.36], "N252": [0.23, -1.3, 2.28], "N260": [-1.63, -2.08, -0.02], "H142": [2.22, 1.67, -0.53], "Si211": [-1.61, 1.94, -1.37], "N234": [-2.27, -0.23, 2.03], "N221": [0.46, 1.65, 2.53], "N237": [0.09, -2.05, -2.34], "N225": [2.08, -0.02, -2.31], "N250": [-2.9, 1.49, -0.34], "N139": [2.67, -1.9, -0.24], "Si182": [0.37, 0.12, 3.39]}}, "change of HSE06's formation energy in a cell of twice the area, eV": 0.01, "higher_forms_without_the_electronic_search": {"r²SCAN": [{"eV_higher": 0.7, "net_spin_moment_mu_B": 1, "new_bonds_angstrom": {"Si178–Si209": 2.56}}]}}, {"charge": "−1", "formation_energy_eV": {"HSE06": 5.61, "HISS": 6.31, "r²SCAN": 5.51}, "in_HSE06": {"net_spin_moment_mu_B": 0, "atoms": [{"atom": "Si209", "bonds_angstrom": {"N252": 1.794, "N260": 1.824, "Si186": 2.425, "Si178": 2.438}, "bond_angles_degrees": [84.3, 87.9, 89.4, 114.3, 132.3, 153.4], "iao_charge": 0.74, "iao_charge_in_the_clean_stack": 1.47}, {"atom": "Si186", "bonds_angstrom": {"N237": 1.773, "N225": 1.794, "N231": 1.852, "Si209": 2.425}, "bond_angles_degrees": [97.3, 102.5, 106.1, 109.5, 109.7, 130.7], "iao_charge": 0.99, "iao_charge_in_the_clean_stack": 1.46}, {"atom": "Si178", "bonds_angstrom": {"N141": 1.72, "N221": 1.724, "N143": 1.758, "Si209": 2.438}, "bond_angles_degrees": [100.0, 104.1, 104.8, 105.6, 115.2, 124.3], "iao_charge": 1.11, "iao_charge_in_the_clean_stack": 1.49}, {"atom": "N234", "bonds_angstrom": {"Si193": 1.679, "Si201": 1.679}, "bond_angles_degrees": [122.5], "iao_charge": -1.16, "iao_charge_in_the_clean_stack": -1.08}], "distances_across_the_defect_angstrom": {"Si209–Si186": 2.42, "Si209–Si178": 2.44, "Si186–Si178": 3.26}, "new_bonds_angstrom": {"Si178–Si209": 2.44, "Si186–Si209": 2.42}, "broken_bonds_angstrom": {"Si209–N234": 2.55}, "largest_move_of_a_host_atom_angstrom": {"within 5 Å": 0.7, "beyond": 0.18}, "localised_orbitals": [{"eV": -0.17, "spin": "both", "filling": 1.0, "share_on_the_near_atoms": 0.71, "largest_shares": {"Si209": 0.18, "Si186": 0.14, "Si178": 0.12, "N234": 0.06}}], "included_correction_for_periodic_images_eV": 0.1, "near_atoms_angstrom": {"Si209": [-0.43, -0.82, 0.56], "Si178": [0.31, 1.48, 0.85], "Si186": [0.43, -0.56, -1.69], "N252": [0.36, -1.25, 2.12], "N141": [1.98, 1.44, 0.46], "N231": [-0.81, 0.67, -2.28], "N260": [-1.55, -2.11, -0.09], "N143": [-0.39, 2.64, -0.28], "H142": [2.19, 1.68, -0.51], "Si211": [-1.59, 1.91, -1.33], "N225": [2.07, -0.09, -2.27], "N221": [0.41, 1.73, 2.55], "N234": [-2.38, -0.25, 2.1], "N237": [0.09, -2.14, -2.42], "N250": [-2.89, 1.5, -0.29], "Si182": [0.32, 0.13, 3.3], "N139": [2.76, -1.96, -0.23], "Si201": [-3.33, 0.82, 1.21], "Si193": [-2.4, -0.28, 3.78]}}, "change of HSE06's formation energy in a cell of twice the area, eV": 0.05, "higher_forms_without_the_electronic_search": {"r²SCAN": [{"eV_higher": 0.84, "net_spin_moment_mu_B": 0, "new_bonds_angstrom": {"Si123–Si209": 2.31, "Si186–N260": 1.9}, "broken_bonds_angstrom": {"Si123–N260": 2.86}}]}}], "to_add_to_HSE06's_formation_energies_eV": {"with N from amorphous Si₃N₄ that is in equilibrium with the element Si": -1.57}, "charges_tried_and_not_held": {"r²SCAN": {"+3": "a hole lay in the stack's own filled states, wholly or in part"}}, "agreement_of_the_functionals": {"formation_energies_of_one_sign": "3 of 3"}, "run_times": ["r²SCAN relaxation in our DFT code, 19 runs (279 to 280 atoms): 68 to 733 s each on 16 vCPUs (AMD EPYC, Intel Xeon).", "search of the defect's forms with the learned potential PET-MAD, 2 runs (279 atoms): 659 to 841 s each on 16 vCPUs (AMD EPYC).", "r²SCAN single point with a search for lower states in our DFT code, 4 runs (279 to 280 atoms): 126 to 309 s each on 16 vCPUs (AMD EPYC, Intel Xeon).", "r²SCAN rough single points on the proposed forms in our DFT code, 4 runs (279 atoms): 45 to 236 s each on 16 vCPUs (AMD EPYC, Intel Xeon).", "relaxations with a learned potential, and not DFT, 6 runs (279 atoms): 8 to 12 s each on one shared H100.", "HSE06 relaxation in our DFT code, 4 runs (279 to 280 atoms): 313 to 1,247 s each on 16 vCPUs (AMD EPYC, Intel Xeon).", "HSE06 single point with a search for lower states in our DFT code (280 atoms): 31 s on one H200.", "HSE06 single point with a search for lower states in our DFT code, 5 runs (279 atoms): 587 to 1,157 s each on 32 vCPUs (AMD EPYC).", "HISS single point with a search for lower states in our DFT code, 3 runs (279 atoms): 587 to 714 s each on 32 vCPUs (AMD EPYC).", "HISS single point with a search for lower states in our DFT code (280 atoms): 64 s on one H200.", "TASK single point with a search for lower states in our DFT code, 4 runs (279 to 280 atoms): 109 to 690 s each on 16 vCPUs (AMD EPYC, AMD EPYC 9755, Intel Xeon).", "HSE06 relaxation in our DFT code (560 atoms): 37 s on one H200.", "HSE06 relaxation in our DFT code, 3 runs (559 atoms): 38 to 74 s each on one H100."]}